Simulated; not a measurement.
{"title": "HCl splitting its H–Cl bond, from starts over Ga and As, on bare In₀.₅Ga₀.₅As(110)", "sort": "an etchant's dissociation", "process": "chemical etching, by neutral molecules or atoms in a vacuum, with no ions, light or solvent", "equation": "the surface + HCl(g) → Cl (on 1 Ga) + H (on 1 As)", "notation": "A star marks an atom that is bound to the rest of the solid, a dot a dangling bond, and (g) one molecule or atom in the gas.", "surface": "bare In₀.₅Ga₀.₅As(110).", "molecules": ["HCl, hydrogen chloride"], "series": [{"series": "A molecule parts over two of the surface's atoms (the proton's relay: none; the surface: bare In₀.₅Ga₀.₅As(110); the atoms to which its halves are drawn: Ga and As)", "what_changes": "the etchant", "here": "HCl"}, {"series": "A molecule parts over two of the surface's atoms (the etchant: HCl; the proton's relay: none; the atoms to which its halves are drawn: a cation and As)", "what_changes": "the surface and its site", "here": "bare In₀.₅Ga₀.₅As(110); Ga and As"}, {"series": "A molecule parts over two of the surface's atoms (the etchant: HCl; the proton's relay: none; the surface: bare In₀.₅Ga₀.₅As(110); the atoms to which its halves are drawn: Ga and As; the earlier steps' gas: HCl)", "what_changes": "the number of earlier steps on that atom", "here": "0"}], "method": {"slab": "The slab was cut from the bulk crystal, with 5 atomic layers and a bare, relaxed back. The lowest 2 are held. For this record DFT relaxed all but the 24 held atoms of the slab's 60 (Ga₁₅In₁₅As₃₀), in a periodic cell of 10.16 by 14.35 Å at 90° (1.46 nm²) that is 25 Å high. The cell's sides and the held atoms' places were set beforehand, with our DFT code, another plane-wave PAW code.", "dft": "Plane-wave PAW DFT in VASP 6.6.1, with a cutoff of 500 eV, a 2×2 mesh of k-points shifted from Γ by 0.5 and 0.5 of a step, Gaussian smearing of 0.01 eV and a dipole correction. Each gas is one molecule in a box, at the same cutoff. The PAW datasets are VASP's As_GW, As_d, Cl_h, Ga_d, H_GW and In_d, whose projectors are applied in real space on slabs. Of an element's two, the one with the d shell as valence is for its atoms in the bonds that the search named, those that leave, those bound to N, O or F before the step, and a gas's. Structures were converged on r²SCAN+rVV10's own forces, to 0.03 eV/Å unless a doubt says otherwise, by our optimiser, in which a learned potential only chooses the next point. Each energy is then a single point from a fresh start, with its total moment held at a whole number. Where a closed shell on a slab had orbitals that polarise easily, or a narrow gap, a start with opposed moments was tried too, and a triplet if that won, if the gap was narrow or, in r²SCAN+rVV10, if one atom had filled and empty levels close together. A molecule with a small gap was tried at other total moments. Other methods began from r²SCAN+rVV10's moments, and on a slab kept an open shell's total. The lowest state is given, and that search can miss a lower one. The values in HSE06-D3(BJ), rev-vdW-DF2 and RPBE are such single points on r²SCAN+rVV10's structures, and not those methods' own minima or saddles. RPBE has no dispersion term, so can put a state that dispersion binds, as it does a large adsorbed molecule, far too high. Short launches in RPBE start each run, seed its spins, and print the charges of r²SCAN+rVV10's orbitals, which they then hold still. Their energies and forces, of which VASP can warn, aren't used. HSE06's exact exchange is on VASP's coarser grid (PRECFOCK = Fast), which by an estimate puts about 1% of such cases off by 0.02 to 0.05 eV, or over 10% of a small value.", "search": "Paths were searched with the potential PET-MAD (PET-MAD-S 1.6, learned from r²SCAN without spin), with D3(BJ) added. From 3 choices of reacting atoms it relaxed 97 poses with the bonds half made, tried to climb from 3 of them to saddles, and drove the bonds from 10 other starts, and found 13 paths, repeats included. The choices were of these sorts: over two bonded atoms; over two atoms that aren't bonded. 6 of the lowest paths were then tried in DFT. The record gives one that runs downhill from the gas if there is one, and otherwise the lowest, preferring those without side reactions. A lower path, or another reaction altogether, may exist. Any barrier between the gas and the path's start wasn't searched for in DFT. Beside those counts, a second search from 23 new starts, with another learned potential, offered DFT two further paths.", "zero_point_terms": "They are harmonic, from the vibrations of 10 atoms at and around the reacting bonds, with all the others held. DFT's are from central differences of 0.03 Å, which soften the turning of an X–H, so that a free H₂'s or HF's reads up to about 200i cm⁻¹. "}, "known_errors": ["This sort of step hasn't been checked against measurements. Where 17 saddles from the same search were set against experiments, mostly for small molecules on silicon and metals, r²SCAN+rVV10's energy from the gas was off by 0.38 eV on average (70% of their mean size), and too low in 16. These checks, and any counts of repeated searches, are from calculations in our DFT code, another code. The quickest 26 of 28 steps that were searched afresh in both codes had the same sort of outcome, though in one a search found only a part of the path. Their r²SCAN+rVV10 barriers and other energies differed by a mean 0.018 eV (under 2%), and by at most 0.05 eV but for two reaction energies (0.13 and 0.28 eV), whose searches probably found different products. The other 2 weren't compared.", "In a random 44 steps with a whole barrier, a harder search from another seed moved that by a mean 0.04 eV (3%), and lowered no highest saddle by over 0.05 eV, but in two it found only a barrier 0.3 or 0.5 eV (5 or 48%) higher. Of eight with a partial or stray path, it lowered one by 1.05 eV (75% of those barriers' mean). Of 11 with no barrier, it gave a saddle in one. ", "Energies are electronic ones, extrapolated to no smearing, with no zero-point, thermal or entropy terms and no spin–orbit coupling. They hold for this slab and coverage, and the slab's size wasn't varied for this case."], "doubts": ["The alloy is modelled as ordered, with alternate cube planes of In and Ga, so that the two alternate along the face's chains."], "reacting_bonds": {"mechanism_searched": "The molecule's Cl is drawn towards Ga, but may end elsewhere. Its H is drawn towards As, but may end elsewhere.", "site_and_mechanism": "over two atoms that aren't bonded", "bonds_to_break": ["Cl61–H62"], "pairs_that_the_search_drew_together": ["Ga55–Cl61", "As51–H62"]}, "outcome": "No barrier was found along this path. DFT followed it downhill to the reacted state. It starts 0.22 eV below the reactants apart, with the gas's nearest atom 3.1 Å from one of the surface's. The gas can also stay whole, as the adsorbed complex, and the barrier from that is unknown.", "values": [{"quantity": "barrier from the path's start to its end", "definition": "No saddle was found, in r²SCAN+rVV10. The other methods didn't test that.", "eV": {"r²SCAN+rVV10": 0.0}}, {"quantity": "adsorption energy", "definition": "The energy of the adsorbed complex less that of the reactants apart. It's negative where the gas binds, before it reacts. Only places near the reacting sites were searched.", "eV": {"r²SCAN+rVV10": -0.49, "HSE06-D3(BJ)": -0.52, "rev-vdW-DF2": -0.43, "RPBE": -0.02}, "agreement": "The slab's 3 methods with dispersion agree on the sign, and span 0.09 eV, or 18% of r²SCAN+rVV10's value.", "zero_point_term_to_add_eV": {"r²SCAN+rVV10": 0.02}}, {"quantity": "reaction energy", "definition": "The energy of the path's end less that of the reactants apart. It's negative where the step releases energy. The product is the minimum in which this path ends, and may not be the lowest.", "eV": {"r²SCAN+rVV10": -1.11, "HSE06-D3(BJ)": -1.13, "rev-vdW-DF2": -0.99, "RPBE": -0.56}, "agreement": "The slab's 3 methods with dispersion agree on the sign, and span 0.14 eV, or 13% of r²SCAN+rVV10's value. RPBE, without dispersion, has the same sign as r²SCAN+rVV10.", "zero_point_term_to_add_eV": {"r²SCAN+rVV10": 0.05}}, {"quantity": "reaction energy to the lowest product found", "definition": "The energy of the same bond's splitting, to the lowest product of a separate search over sites and conformers, which a learned potential proposed and DFT relaxed. No path to that product was calculated. This case's series take this value. Its route or site: over two bonded atoms. In it As49 is bonded to H62, Ga44, Ga55 and In52; Ga55 is bonded to Cl61, As58, As46 and As49; Cl61 is bonded to Ga55; H62 is bonded to As49.", "eV": {"r²SCAN+rVV10": -1.31, "HSE06-D3(BJ)": -1.35, "rev-vdW-DF2": -1.16, "RPBE": -0.75}, "agreement": "The slab's 3 methods with dispersion agree on the sign, and span 0.19 eV, or 15% of r²SCAN+rVV10's value. RPBE, without dispersion, has the same sign as r²SCAN+rVV10."}], "states": {"about": "All of these are r²SCAN+rVV10's, unless a key names another method. An atom's number is its place in the cell, and a bonded neighbour is any atom within about 1.3 times the sum of the covalent radii, which at a saddle can be a mere contact. Energies count from the surface before the step, with any arriving gas far away. Stiff vibrations are the harmonic ones above 1300 cm⁻¹, of the atoms around the reacting bonds alone. A slab's gap and edges are those of the whole thin slab at its k-points, surface states and underside included, so they aren't the material's own. Those points omit Γ, so they can overstate even the slab's gap, and serve only to compare states. Where a molecule has no bound empty level, its LUMO is a state of its box. The dipole is the whole cell's, and is positive where its positive end is on top. Bader's charges are from VASP's smooth valence density, in basins that critic2 found, and in tests lay up to 0.23 e from those of our DFT code (about 6% of Si's, and 10% of H's). ", "in_order": [{"state": "the surface before the step", "is": "a minimum", "bonded_neighbours_Å": {"As51": "Ga57 2.43, Ga43 2.47, In54 2.60", "Ga55": "As58 2.43, As46 2.43, As49 2.43"}, "bader_charges_e": {"As51": -0.62, "Ga55": 0.64}, "gap_eV": {"r²SCAN+rVV10": 1.64, "HSE06-D3(BJ)": 1.97}, "band_edges_from_the_vacuum_eV": {"r²SCAN+rVV10": {"highest_filled": -5.39, "lowest_empty": -3.75}, "HSE06-D3(BJ)": {"highest_filled": -5.53, "lowest_empty": -3.56}}, "dipole_e_Å": 0.0}, {"state": "the arriving gas", "is": "a molecule of HCl", "lengths_Å": {"Cl61–H62": 1.28}, "stiff_vibrations_per_cm": [2979], "bonded_neighbours_Å": {"Cl61": "H62 1.28", "H62": "Cl61 1.28"}, "bader_charges_e": {"Cl61": -0.3, "H62": 0.3}, "homo_lumo_gap_eV": {"r²SCAN+rVV10": 7.79, "HSE06-D3(BJ)": 8.3}}, {"state": "the adsorbed complex", "is": "a minimum off the path, the lowest that was found with the gas whole, which may lie at another site", "energy_eV": -0.49, "lengths_Å": {"Cl61–H62": 1.35, "Cl61–Ga55": 2.75, "H62–As60": 2.26}, "stiff_vibrations_per_cm": [1943], "bonded_neighbours_Å": {"Ga55": "As46 2.44, As58 2.44, As49 2.47, Cl61 2.75", "As60": "Ga57 2.43, In52 2.63, In41 2.67", "Cl61": "H62 1.35, Ga55 2.75", "H62": "Cl61 1.35"}, "bader_charges_e": {"Ga55": 0.73, "As60": -0.71, "Cl61": -0.41, "H62": 0.33, "sum over the atoms from the gas": -0.08}, "gap_eV": {"r²SCAN+rVV10": 1.65, "HSE06-D3(BJ)": 1.99}, "dipole_e_Å": -0.01}, {"state": "the path's start", "is": "no minimum, but the point from which DFT's free relaxation began, as the potential's search placed it", "energy_eV": -0.22, "lengths_Å": {"Cl61–H62": 1.28, "Ga55–Cl61": 4.09, "As51–H62": 3.12}}, {"state": "the path's end", "is": "a minimum", "energy_eV": -1.11, "lengths_Å": {"Cl61–H62": 2.76, "Ga55–Cl61": 2.23, "As51–H62": 1.51}, "stiff_vibrations_per_cm": [2187], "bonded_neighbours_Å": {"As51": "H62 1.51, Ga57 2.47, Ga43 2.51, In54 2.65", "Ga55": "Cl61 2.23, As49 2.48, As58 2.48, As46 2.50", "Cl61": "Ga55 2.23", "H62": "As51 1.51"}, "bader_charges_e": {"As51": -0.33, "Ga55": 0.91, "Cl61": -0.65, "H62": -0.15, "sum over the atoms from the gas": -0.8}, "gap_eV": {"r²SCAN+rVV10": 1.61, "HSE06-D3(BJ)": 1.99}, "dipole_e_Å": -0.21}]}, "structures": {"about": "Positions in Å of the reacting groups and the atoms that hold them, with the vacuum along +z. The minima and saddles are r²SCAN+rVV10's. The slab is periodic in its plane, so two bonded atoms may be printed a cell apart.", "the path's start": "Ga43 6.81 13.02 12.61; As46 6.02 15.36 12.65; As49 9.42 16.95 14.81; As51 6.05 12.15 14.80; In54 7.05 9.80 14.26; Ga55 7.07 16.93 14.18; Ga57 3.70 12.16 14.17; As58 6.08 19.00 14.99; Cl61 6.55 15.15 17.82; H62 6.29 14.00 17.31", "the path's end": "Ga43 6.84 13.14 12.45; As46 6.05 15.44 12.67; As49 9.45 17.00 14.82; As51 5.89 11.88 14.40; In54 7.16 9.55 14.27; Ga55 7.00 16.72 14.59; Ga57 3.46 12.17 14.13; As58 6.10 18.99 15.03; Cl61 6.44 15.40 16.30; H62 6.31 12.74 15.57"}, "run_times": ["search for the step's paths with the learned potential PET-MAD and D3(BJ) (62 atoms): 302 s on 16 vCPUs (AMD EPYC).", "starts for a second search with the learned potential PET-MAD and D3(BJ) (62 atoms): 150 s on 8 vCPUs (AMD EPYC).", "searches for saddles and their ends with a learned potential, and not DFT (62 atoms): 15 s on one shared H100.", "single points on a second search's paths with the learned potential PET-MAD and D3(BJ) (62 atoms): 47 s on 4 vCPUs (AMD EPYC).", "r²SCAN+rVV10 relaxation in VASP, with the learned potential PET-MAD choosing the steps, 7 runs (60 to 62 atoms): 695 to 2,820 s each on 32 vCPUs (AMD EPYC).", "r²SCAN+rVV10 single point in VASP, after a rough start in RPBE, 9 runs (60 to 62 atoms): 1,321 to 2,364 s each on 32 vCPUs (AMD EPYC).", "r²SCAN+rVV10 relaxation of a molecule in VASP, with the learned potential PET-MAD choosing the steps (2 atoms): 57 s on 8 vCPUs (AMD EPYC).", "r²SCAN+rVV10 single point of a molecule in VASP, after a rough start in RPBE (2 atoms): 91 s on 8 vCPUs (AMD EPYC).", "r²SCAN+rVV10 search for saddles and their ends in VASP, with the learned potential PET-MAD choosing the steps (62 atoms): 18,888 s on 32 vCPUs (AMD EPYC).", "search for the lowest product with the learned potential PET-MAD and D3(BJ) (62 atoms): 103 s on 16 vCPUs (AMD EPYC).", "rev-vdW-DF2 single point in VASP, after a rough start in RPBE, 4 runs (60 to 62 atoms): 744 to 1,276 s each on 32 vCPUs (AMD EPYC, Intel Xeon).", "RPBE single point in VASP, after a rough start in RPBE, 4 runs (60 to 62 atoms): 711 to 972 s each on 32 vCPUs (AMD EPYC).", "HSE06-D3(BJ) single point in VASP, after a rough start in RPBE, 4 runs (60 to 62 atoms): 6,537 to 13,221 s each on 32 vCPUs (AMD EPYC, Intel Xeon).", "rev-vdW-DF2 single point of a molecule in VASP, after a rough start in RPBE (2 atoms): 48 s on 8 vCPUs (AMD EPYC).", "RPBE single point of a molecule in VASP, after a rough start in RPBE (2 atoms): 26 s on 8 vCPUs (AMD EPYC).", "HSE06-D3(BJ) single point of a molecule in VASP, after a rough start in RPBE (2 atoms): 37 s on 8 vCPUs (AMD EPYC).", "r²SCAN+rVV10 force constants by finite differences in VASP, 3 runs (60 to 62 atoms): 7,704 to 12,547 s each on 32 vCPUs (AMD EPYC, Intel Xeon).", "r²SCAN+rVV10 force constants by finite differences in VASP (2 atoms): 359 s on 8 vCPUs (AMD EPYC)."]}